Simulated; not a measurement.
{"formula": "BeCl2", "space_group": "Ibam", "property": "relaxed structure and ground state", "method": {"name": "MS2", "program": "VASP 6.6.1", "in_general": "The crystal is relaxed with density functional theory in VASP, a plane-wave PAW code, using MS2, a meta-GGA functional, with spin. DFT starts from a learned potential's guess (PET-MAD or PET-OMat) where that lies near the starting structure, and from the starting structure too where the guess goes far. A few collinear magnetic orders are tried wherever a moment survives, and the relaxation keeps the starting symmetry unless such an order lowers it. All this is at 0 K, for perfectly ordered crystals, without zero-point energy, spin–orbit coupling, a Hubbard U or long-range dispersion forces. VASP gives the energies, forces and stresses, and our own optimiser moves the atoms and the cell, with the stress corrected for the finite cutoff. In our tests, runs on one structure settled in states up to 0.17 eV per atom apart, and volumes were up to 8% too small."}, "structure": {"cell": {"a": 5.636, "b": 10.326, "c": 5.233}, "sites": [["Be", "4a", 0, 0, 0.25], ["Cl", "8j", 0.1934, 0.1057, 0]], "relaxed_in": "MS2", "starting_structure": "a measured one from the Crystallography Open Database", "before_relaxation": {"space_group": "Ibam", "cell": {"a": 5.285, "b": 9.807, "c": 5.227}, "sites": [["Be", "4a", 0, 0, 0.25], ["Cl", "8j", 0.207, 0.1117, 0]]}}, "values": {"volume_Å3_per_atom": 25.38, "density_g_per_cm3": 1.74, "formation_energy_eV_per_atom": -1.546, "band_gap_eV": 7.18, "least_direct_gap_eV": 7.37, "magnetic_order": "none"}, "measured": ["Measured at an unlisted temperature: a = 5.285 Å, b = 9.807 Å and c = 5.227 Å (Zhurnal Neorganicheskoi Khimii 45, 1619, 2000; COD 1526848). The relaxed volume is 12.4% larger. In the measured cell, the relaxed fractional coordinates put every atom within 0.10 Å of its measured place."], "notes_on_the_results": {"notes": ["Relaxed BeCl₂: space group Ibam, 6 atoms in the primitive cell, 25.38 Å³ per atom, 1.74 g/cm³", "Neighbours: Be has 4 Cl at 2.02 Å [BeCl₄ tetrahedron, angles 99 to 115°]. Cl has 2 Be at 2.02 Å (81° apart). The shortest Be–Be distance is 2.62 Å.", "The strongest bonds, judged by their lengths, form chains, and the shortest contact between those is Cl–Cl at 4.02 Å.", "Formation energy: −1.546 eV per atom, from hcp Be (space group P6_3/mmc) and Cl₂ molecules.", "Magnetism: no moments survive from a start with parallel spins.", "Band gap (MS2): 7.18 eV, indirect, from a point near k = (0.53, 0, 0) to Γ. The least direct gap is 7.37 eV, at Γ. Here k is in the reciprocal axes of the conventional cell."]}, "run_times": {"this_calculation": ["VASP, MS2 single point (6 atoms, 32 k-points, spin-polarised, light settings): 29 s on 4 vCPUs (AMD EPYC).", "The learned potential PET-OMat, finite-difference Hessian to precondition DFT's relaxation, 2 runs (6 atoms): 8 to 9 s each on 4 vCPUs.", "VASP, MS2 relaxation, 2 runs (6 atoms): 86 s (32 k-points, 5 steps) and 2.2 min (128 k-points, 3 steps) on 4 vCPUs.", "VASP, MS2 single point with band energies (6 atoms, 72 k-points, bands at 97 k-points): 3.1 min on 4 vCPUs (AMD EPYC).", "Together these used 30 vCPU-minutes."]}}